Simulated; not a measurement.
{"material": "amorphous SiO₂/largely crystalline HfO₂ with an oxide layer of 75% Nb and 25% Sn", "family": "dipole layers between amorphous silica and largely crystalline hafnia", "design": {"dopant": "Nb", "codopant": "Sn", "share": 25}, "added_cations_1e14_per_cm2": {"Nb": 5.44, "Sn": 1.81}, "method": "Learned potentials made this structure. NEP89 quenched the two films, and PET-MAD relaxed them, and then, with every mass set to 25 u, melted the middle of the stack at 5000 K, held it at 3200 K for 4.5 ps, cooled it to 1400 K in 9 ps and then to 100 K, and relaxed it. r²SCAN at 500 eV (PAW, Γ point, dipole correction) then relaxed it for up to 12 steps, towards 0.12 eV/Å. Atoms tagged 0 stayed where the potentials put them, and those tagged 2 moved as one body. The undoped stacks' and crystalline oxides' values were calculated beforehand in the DFT code, with the same PAW files. A threshold shift is the vacuum step of a blank, which is the same stack with a layer of HfO₂, less this stack's.", "check_against_measurements": "This method missed its check: for six elements, differences between mean shifts were 0.32 V off, where 0.25 was allowed and predicting no change gives 0.44. That supports a large change's direction, and not its size. The other quantities are unchecked. No measured shift was compared for Nb. No measured shift was compared for Sn.", "limits": "There is no silicon channel, gate metal or fixed charge, and the layer was put at the interface by hand. The potentials have no explicit long-range electrostatics. PET-MAD's energies favour large dipoles more than r²SCAN's do, so it probably exaggerates differences between layers. The slab's free faces can set its gap. The melt's height is fixed by an assumed volume for each oxide, which the added thickness mostly repeats.", "note": "This is one small glass. Its step scatters from glass to glass by 0.6 to 1.2 V, depending on the layer, so only the mean of many is a prediction. A state's shares are as the DFT code divides it among the atoms, and another division would give other shares.", "zero_of_the_shifts": "The blank only adds HfO₂ to HfO₂, which should shift nothing, yet its vacuum step lies 0.26 ± 0.05 V from that of the stack with no layer, for an unknown cause. So the zero of these shifts is unsure by about that much, and those from the blank were mostly more negative than the measured ones. This layer's mean shift is negative from the blank and positive from the stack with no layer, so the calculation doesn't show which way it moves a threshold.", "threshold_shift_of_all_cells_V": {"mean": -0.261, "standard_error": 0.077, "cells": 123, "mean_from_the_stack_with_no_layer": 0.012}, "r2SCAN": {"vacuum_step_hafnia_less_silica_eV": -1.531, "slab_gap_eV": 3.382, "highest_filled_state_shares": {"Si": 0.0, "O": 0.95, "Hf": 0.04, "Sn": 0.0, "Nb": 0.0}, "lowest_empty_state_shares": {"Si": 0.01, "O": 0.31, "Hf": 0.02, "Sn": 0.0, "Nb": 0.66}, "threshold_shift_V": 0.113, "largest_force_left_eV_per_angstrom": 0.087, "dopants": {"Nb": {"effective_coordination_number": 4.61, "oxygen_bond_angstrom": 1.914, "share_of_its_oxygens_on_Si": 0.38, "share_of_its_oxygens_on_Hf": 0.46}, "Sn": {"effective_coordination_number": 4.0, "oxygen_bond_angstrom": 1.937, "share_of_its_oxygens_on_Si": 1.0, "share_of_its_oxygens_on_Hf": 0.0}}, "Si_O_Si_bridges": 39, "oxygens_on_one_Si": 18, "O_O_bonds": 0}, "structure_from_the_learned_potentials": {"cell_angstrom": [10.5, 10.5, 30.0], "elements": "Si O O Si Si Si Si O O Si Si O Si O O O O O O Si O O Si O O O O Si O Si O Si O O O O O O Si O O O Si O Si O Si Si O Si O Si Si O O Si O O O O O O O Si O Si O O O O O O O O O Hf Hf Hf O O O Hf O Hf O Hf O Hf Hf Hf O O O Hf O O Hf Hf O O Hf Hf O O O Hf O O Hf O O Hf O O O O O Hf Hf O O Hf O O Hf O O Hf Hf O O O O O O O O O O O Hf O O O O O O Sn O O O O O Nb O O Nb Nb O O Nb Sn O O O O O O O Nb Nb", "tags": "000110000011010101110110011001011111011101001111100011011110010010101010121212222212222122112112112121211122111211212122112212222111211211211122111111111111111111111111111", "positions_angstrom": [[0.76, 0.581, 6.082], [4.452, 4.374, 8.248], [8.65, 3.185, 6.972], [4.113, 1.548, 11.496], [9.412, 4.372, 10.804], [4.683, 7.5, 6.782], [5.706, 1.906, 6.175], [0.191, 9.733, 6.789], [2.17, 0.05, 5.43], [8.631, 1.666, 6.382], [5.994, 7.029, 10.685], [4.359, 7.041, 10.507], [9.533, 9.768, 7.932], [5.728, 5.057, 17.197], [4.379, 6.017, 6.169], [8.264, 3.303, 11.242], [1.183, 1.844, 7.008], [1.32, 10.095, 11.662], [2.982, 7.619, 14.426], [6.012, 1.68, 14.82], [5.341, 3.475, 5.91], [5.63, 10.023, 9.425], [3.104, 5.984, 14.48], [3.704, 10.429, 7.685], [3.813, 7.754, 8.138], [8.337, 4.216, 16.267], [8.934, 5.886, 11.141], [9.352, 4.511, 7.575], [2.787, 3.875, 6.272], [0.466, 4.64, 13.387], [4.206, 8.718, 5.792], [8.007, 7.68, 14.59], [10.313, 9.797, 9.392], [10.304, 6.121, 13.353], [4.529, 8.218, 17.396], [7.505, 0.273, 11.082], [7.197, 1.58, 5.632], [4.87, 0.134, 11.849], [3.148, 4.448, 9.284], [6.328, 8.439, 11.399], [8.646, 0.603, 7.625], [3.493, 4.253, 10.823], [1.56, 3.396, 7.219], [2.054, 3.38, 8.764], [3.121, 7.296, 9.479], [10.421, 3.62, 14.541], [9.526, 6.944, 12.199], [1.258, 0.964, 12.512], [2.042, 8.391, 9.91], [7.62, 7.162, 7.93], [9.89, 1.242, 5.389], [4.726, 0.668, 8.715], [6.102, 9.981, 10.99], [2.586, 1.783, 12.0], [8.622, 8.436, 7.928], [0.732, 9.09, 10.544], [6.942, 6.872, 9.379], [4.043, 1.564, 9.866], [6.263, 5.738, 11.622], [9.582, 4.357, 9.171], [0.354, 4.46, 6.94], [10.389, 7.985, 11.348], [4.675, 0.869, 5.455], [4.265, 4.461, 6.624], [1.585, 0.963, 14.12], [3.661, 10.243, 6.06], [2.391, 5.89, 9.19], [8.454, 5.859, 7.346], [0.214, 4.124, 11.821], [5.608, 1.663, 7.792], [4.88, 10.46, 18.977], [6.298, 7.531, 7.044], [2.903, 5.781, 19.075], [6.539, 1.55, 24.608], [2.09, 10.439, 18.877], [5.101, 1.549, 23.083], [2.615, 4.536, 17.534], [10.357, 5.044, 23.078], [6.213, 10.298, 22.796], [8.984, 5.043, 24.547], [3.688, 6.804, 22.603], [10.351, 1.548, 23.08], [5.466, 6.828, 19.369], [5.099, 8.55, 23.088], [3.686, 10.302, 22.6], [7.686, 10.297, 24.181], [8.946, 3.288, 22.595], [3.778, 6.857, 20.467], [7.689, 6.796, 24.181], [7.69, 3.293, 24.179], [6.065, 3.327, 14.833], [7.52, 5.019, 20.809], [3.728, 8.554, 24.56], [8.873, 6.608, 20.477], [4.684, 4.962, 20.958], [8.939, 6.798, 22.596], [3.454, 10.285, 20.436], [6.17, 1.611, 19.279], [1.287, 8.549, 24.608], [9.88, 2.899, 18.548], [2.436, 6.798, 24.185], [3.528, 3.162, 20.516], [6.222, 3.297, 22.787], [0.731, 4.612, 16.949], [4.874, 1.576, 20.936], [8.825, 3.315, 20.404], [0.973, 3.296, 22.788], [6.545, 5.045, 24.608], [5.986, 8.731, 18.916], [10.128, 10.437, 19.219], [3.306, 2.985, 16.365], [2.438, 3.296, 24.182], [2.099, 3.27, 19.086], [10.105, 8.525, 20.956], [0.966, 6.798, 22.795], [4.859, 8.688, 20.905], [0.964, 10.299, 22.794], [6.181, 4.921, 19.267], [2.434, 10.3, 24.184], [8.98, 8.548, 24.551], [7.186, 8.255, 17.339], [0.913, 1.6, 19.27], [3.729, 1.549, 24.557], [3.695, 3.295, 22.599], [0.827, 8.79, 19.138], [6.214, 6.799, 22.797], [1.293, 5.046, 24.608], [10.35, 8.549, 23.08], [5.106, 5.046, 23.084], [7.186, 1.282, 13.773], [10.15, 7.095, 18.849], [7.632, 8.473, 20.198], [8.936, 10.299, 22.594], [10.067, 4.995, 20.901], [2.341, 1.496, 20.822], [6.54, 8.548, 24.611], [4.836, 3.242, 18.988], [6.373, 0.951, 16.239], [1.287, 1.552, 24.609], [1.048, 1.854, 16.773], [8.658, 10.207, 20.498], [2.383, 8.408, 20.378], [3.733, 5.047, 24.553], [8.98, 1.543, 24.554], [9.04, 1.319, 16.228], [2.027, 5.009, 13.737], [7.813, 9.238, 15.024], [4.842, 4.549, 12.172], [4.503, 5.402, 13.892], [3.01, 10.166, 16.214], [4.431, 1.324, 14.546], [9.525, 9.166, 17.236], [5.169, 2.632, 12.131], [6.718, 4.844, 15.715], [3.134, 5.938, 16.118], [10.228, 1.448, 12.372], [10.157, 3.134, 16.538], [8.051, 10.364, 16.598], [7.581, 1.459, 20.716], [10.17, 1.767, 20.939], [8.857, 7.364, 17.417], [8.299, 1.62, 12.219], [1.624, 8.025, 17.379], [7.939, 6.086, 18.584], [7.424, 0.05, 18.548], [6.831, 6.564, 14.827], [7.351, 3.244, 18.933], [8.414, 7.75, 13.04], [9.151, 7.008, 15.601], [2.77, 1.375, 15.543], [3.084, 8.23, 16.334]]}, "structure_after_r2SCAN": {"cell_angstrom": [10.5, 10.5, 30.0], "elements": "Si O O Si Si Si Si O O Si Si O Si O O O O O O Si O O Si O O O O Si O Si O Si O O O O O O Si O O O Si O Si O Si Si O Si O Si Si O O Si O O O O O O O Si O Si O O O O O O O O O Hf Hf Hf O O O Hf O Hf O Hf O Hf Hf Hf O O O Hf O O Hf Hf O O Hf Hf O O O Hf O O Hf O O Hf O O O O O Hf Hf O O Hf O O Hf O O Hf Hf O O O O O O O O O O O Hf O O O O O O Sn O O O O O Nb O O Nb Nb O O Nb Sn O O O O O O O Nb Nb", "tags": "000110000011010101110110011001011111011101001111100011011110010010101010121212222212222122112112112121211122111211212122112212222111211211211122111111111111111111111111111", "positions_angstrom": [[0.76, 0.581, 6.082], [4.452, 4.374, 8.248], [8.65, 3.185, 6.972], [4.082, 1.504, 11.476], [9.382, 4.363, 10.784], [4.683, 7.5, 6.782], [5.706, 1.906, 6.175], [0.191, 9.733, 6.789], [2.17, 0.05, 5.43], [8.631, 1.666, 6.382], [5.995, 6.996, 10.68], [4.363, 7.004, 10.503], [9.533, 9.768, 7.932], [5.731, 5.199, 16.966], [4.379, 6.017, 6.169], [8.23, 3.298, 11.221], [1.183, 1.844, 7.008], [1.221, 10.024, 11.717], [2.976, 7.684, 14.239], [5.966, 1.788, 14.726], [5.341, 3.475, 5.91], [5.625, 10.017, 9.422], [3.11, 6.058, 14.345], [3.704, 10.429, 7.685], [3.813, 7.754, 8.138], [8.316, 4.365, 16.039], [8.865, 5.851, 11.156], [9.352, 4.511, 7.575], [2.787, 3.875, 6.272], [0.505, 4.68, 13.278], [4.206, 8.718, 5.792], [8.016, 7.821, 14.406], [10.333, 9.818, 9.374], [10.342, 6.158, 13.277], [4.517, 8.308, 17.188], [7.483, 0.221, 11.092], [7.197, 1.58, 5.632], [4.827, 0.088, 11.835], [3.142, 4.454, 9.284], [6.299, 8.404, 11.414], [8.646, 0.603, 7.625], [3.479, 4.244, 10.825], [1.56, 3.396, 7.219], [2.054, 3.38, 8.764], [3.133, 7.299, 9.481], [10.464, 3.662, 14.426], [9.563, 6.946, 12.101], [1.204, 0.947, 12.47], [2.126, 8.465, 9.902], [7.62, 7.162, 7.93], [9.89, 1.242, 5.389], [4.726, 0.668, 8.715], [6.072, 9.94, 10.99], [2.543, 1.726, 11.937], [8.622, 8.436, 7.928], [0.756, 9.075, 10.496], [6.951, 6.876, 9.379], [4.018, 1.551, 9.85], [6.266, 5.677, 11.577], [9.582, 4.357, 9.171], [0.354, 4.46, 6.94], [10.453, 7.844, 11.132], [4.675, 0.869, 5.455], [4.265, 4.461, 6.624], [1.52, 0.993, 14.071], [3.661, 10.243, 6.06], [2.381, 5.9, 9.2], [8.454, 5.859, 7.346], [0.223, 4.142, 11.74], [5.608, 1.663, 7.792], [4.859, 10.572, 18.77], [6.298, 7.531, 7.044], [2.892, 5.899, 18.887], [6.499, 1.68, 24.401], [2.067, 10.577, 18.688], [5.061, 1.679, 22.875], [2.568, 4.632, 17.377], [10.317, 5.174, 22.871], [6.173, 10.428, 22.588], [8.944, 5.173, 24.339], [3.648, 6.934, 22.396], [10.311, 1.678, 22.872], [5.436, 6.957, 19.167], [5.059, 8.68, 22.881], [3.646, 10.432, 22.392], [7.646, 10.427, 23.973], [8.906, 3.419, 22.388], [3.753, 6.986, 20.266], [7.649, 6.926, 23.973], [7.65, 3.424, 23.971], [6.064, 3.43, 14.608], [7.476, 5.149, 20.595], [3.688, 8.684, 24.353], [8.842, 6.733, 20.275], [4.66, 5.085, 20.754], [8.899, 6.929, 22.388], [3.434, 10.414, 20.232], [6.14, 1.738, 19.023], [1.247, 8.679, 24.4], [9.824, 3.028, 18.373], [2.396, 6.929, 23.977], [3.511, 3.287, 20.316], [6.182, 3.427, 22.58], [0.682, 4.731, 16.799], [4.852, 1.709, 20.708], [8.77, 3.442, 20.206], [0.933, 3.426, 22.58], [6.505, 5.175, 24.401], [5.963, 8.846, 18.7], [10.1, 10.572, 19.012], [3.275, 3.093, 16.214], [2.398, 3.426, 23.974], [2.037, 3.418, 18.941], [10.077, 8.666, 20.751], [0.926, 6.928, 22.587], [4.832, 8.818, 20.701], [0.924, 10.43, 22.586], [6.14, 5.053, 19.048], [2.394, 10.43, 23.977], [8.94, 8.678, 24.343], [7.169, 8.386, 17.123], [0.888, 1.727, 19.092], [3.689, 1.679, 24.349], [3.655, 3.425, 22.392], [0.804, 8.928, 18.939], [6.174, 6.929, 22.589], [1.253, 5.176, 24.4], [10.31, 8.679, 22.873], [5.066, 5.176, 22.876], [7.16, 1.3, 13.738], [10.124, 7.233, 18.661], [7.612, 8.593, 19.991], [8.896, 10.429, 22.386], [10.027, 5.124, 20.696], [2.318, 1.619, 20.632], [6.5, 8.678, 24.403], [4.779, 3.38, 18.752], [6.324, 1.129, 16.189], [1.247, 1.682, 24.402], [1.022, 1.959, 16.675], [8.633, 10.343, 20.289], [2.365, 8.533, 20.158], [3.693, 5.177, 24.345], [8.94, 1.673, 24.346], [9.022, 1.444, 16.059], [2.075, 5.042, 13.591], [7.792, 9.378, 14.832], [4.849, 4.503, 12.154], [4.535, 5.457, 13.836], [2.993, 10.25, 16.089], [4.394, 1.414, 14.453], [9.493, 9.299, 17.046], [5.151, 2.587, 12.086], [6.697, 4.985, 15.475], [3.092, 6.042, 15.977], [10.194, 1.471, 12.289], [10.118, 3.241, 16.392], [8.03, 10.481, 16.414], [7.538, 1.588, 20.48], [10.122, 1.884, 20.745], [8.84, 7.484, 17.234], [8.263, 1.61, 12.173], [1.596, 8.141, 17.189], [7.911, 6.215, 18.386], [7.416, 0.15, 18.358], [6.838, 6.71, 14.593], [7.307, 3.381, 18.721], [8.52, 7.889, 12.884], [9.154, 7.162, 15.419], [2.726, 1.461, 15.45], [3.06, 8.315, 16.144]]}, "run_times": ["melt and quench of 2 cells with the learned potential PET-MAD, 64 runs (171 atoms): 3,361 to 6,929 s each on 4 vCPUs (AMD EPYC, Intel Xeon).", "r²SCAN relaxation, 128 runs (171 atoms): 155 to 892 s each on 16 vCPUs (AMD EPYC, Intel Xeon).", "HSE06 single point, 4 runs (171 atoms): 633 to 824 s each on 16 vCPUs (AMD EPYC, Intel Xeon)."]}